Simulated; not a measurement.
{"film": "Rh", "face": "Rh(111)", "precursor": "Rh(hfac)(CO)2", "co_reactants": ["Si2H6"], "abbreviations": {"Hhfac": "hexafluoroacetylacetone (enol), C5H2O2F6", "hfac": "hexafluoroacetylacetonate, C5HO2F6"}, "about": "A calculated cycle of thermal atomic layer deposition (ALD), in growth on one face of the film itself, so it says nothing of nucleation on another material. Its values are calculated, and use a measurement only where they say so. The precursor and the process may never have been tried, and volatility wasn't calculated. * marks an adsorbed species, (g) a gas and (s) a solid. Formulas show which atoms are joined, and no multiple bonds.", "caveat": "In rev-vdW-DF2's tests of this slab with Cl, CO and an adatom, a finer k-mesh than the energies' moved an energy of adsorption by up to 0.01 eV (0.6%), a wider cell (where the site was the same) by 0.04 eV (2.1%), and more held layers by 0.06 eV (3.0%), where the percentages are of those energies' mean size. The clean slab has no moment in rev-vdW-DF2, but r²SCAN+rVV10 has a magnetic state that is 3 meV an atom lower, which isn't used.", "series": ["Thermal ALD on Rh(111) with Si2H6, in which the metal's precursor changes", "Thermal ALD on Rh(111) from Rh(hfac)(CO)2, in which the co-reactant changes", "Thermal ALD from Rh(hfac)(CO)2 and Si2H6, in which the film or its face changes"], "conditions": "Rh(hfac)(CO)2 at 10 Pa for 2 s, then Si2H6 at 100 Pa for 10 s, each followed by 5 s in vacuum.", "method": {"slab": "The slab was cut from the crystal at rev-vdW-DF2's lattice (a = 3.811 Å), and is 6.6 Å thick, with its lowest 50% of atoms held.", "dft": "Plane-wave PAW DFT in our DFT code. Each adsorbed fragment and each step was calculated alone on a slab about 11 to 14 Å wide. Learned potentials proposed poses and paths, and rev-vdW-DF2 gave the structures and the adsorbates' harmonic vibrations. r²SCAN+rVV10, optB88-vdW and RPBE are single points on those. optB88-vdW is close kin to rev-vdW-DF2, so their agreement shows little. RPBE has no dispersion, and can leave a molecule unbound on those structures, which acts as a false barrier to its landing, so its kinetics means little for bulky precursors.", "network": "The steps were listed by rule: the loss of each ligand, the scissions of small fragments, chosen transfers of H and of ligands, and the ways to volatile products. A step outside that list may be faster. A metal complex or silane that any of our cycles doses is taken only in the pose in which it lands, even where a step makes it on the face. Some have a form that is lower by 0.2 to about 2 eV, so such a step can be far too slow. A larger ligand breaks down only by the one or two routes that a rough search with the learned potential PET-MAD found easiest, and takes H in one order. That choice matters: for one Ru precursor, adding other cycles' carbon fragments cut the growth 7 to 600 times, and the precursor's own deposition thousands of times.", "rates": "Harmonic transition-state theory, on the adsorbates' own modes less a saddle's lowest, with those under 50 cm⁻¹ raised to that, and ideal gases with their full entropy. There's no tunnelling, and equivalent paths count once. Diffusion and a molecule's landing in its adsorbed state are assumed to have no barrier. An atom joins or leaves a solid, with no barrier, as a bare adatom. On a flat face a lone one usually lies well above the solid, so the last ligand may leave more easily at a real step or island. A metal atom can also do so with one of the face's O, as at a kink, and in a further run with one halogen. Either can give etching, which may or may not be real. Where DFT's layers of a compound film's own elements, or of Al or Zn, gather into islands, atoms also pass straight between those and the solids, which can speed etching as well as growth, though a step's values are a lone adatom's. Other atoms first have to leave theirs.", "simulation": "Our own mean-field rate equations, with 15 sites a nm² and nothing fitted to measurements, ran from the clean face for up to 100 cycles. Residues can go on building up for thousands, so even a growth that isn't marked as still changing may later fall, or stop. By-products never return, one with a metal, Si or B but no C or H leaves no faster than its vapour pressure in that functional allows (where it isn't also a reactant, and the calculated solids and 100 Pa of O2 can make it up; RPBE's is often many powers of ten above the others', and can give false etching), and the face keeps its structure. In a cycle, residues stay on top and block the face, and a solid that their chemical potentials favour is only noted. The precursor was also run by itself, on the steps that all its cycles on this face share, and once more with its metal's carbides, nitrides, oxides and phosphides free to grow and one atomic layer of the film within reach. Any carbon of its own can also become graphite, with no barrier, in a third such run, and in no other. In those three its own O, and its N except on a nitride, are crowded as its other fragments are. No other solid has a surface of its own, so the model can miss the growth of an oxide that ends a real window. The cycles ended sooner only where they repeated exactly, or were very slow to integrate. Any others are marked as still changing if their deposit varied by over 5% plus 0.005 atoms a nm² in the last 30, unless they swing. A swing's mean can depend on the time steps. Si or B that nothing takes up stays adsorbed, so its dose limits itself by assumption. Bare foreign adatoms that are under 1e-20 a site name no solid, unless the face also holds islands of them, or bare carbon chains.", "crowding": "A fragment's binding weakens as in DFT's layers of it, or of one with the same two or more atoms other than H, and steeply beyond the densest, which a small cell can make too sharp for a large ligand. Any other, and NH3, is raised by the layer's spreading pressure times its van der Waals footprint, and if it's volatile by at most its binding. Any attraction in DFT's layers is left out, unless single atoms gather into islands. A gas with a calculated vapour pressure counts as volatile above 1e-4 Pa, a sharp switch that can itself start or stop the growth. Only this cycle's own layers lend their curves, so another cycle on this face may crowd the same fragment differently. A molecule that may lie on top of the layer takes almost no room, so one that evaporates slowly can pile up past a layer. A metal complex's saddle is raised as its reactants are, and any other by the mean of its two sides. There are no hydrogen bonds between unlike species, so NH3 and H2O are hindered too much. In 5678 of our rev-vdW-DF2 calculations of a fragment or a saddle in a layer of another, made after this rule was chosen, the mean rise was 0.52 eV, and 0.80 eV by this rule, whose mean error was 0.50 eV (77% of the rises' mean size). 40% of those layers were of O, CO, Cl or F, and 75% on pure metals. A full layer can jam, since a step's products need their whole size in it, which can give a false lack of growth. Growth can be very sensitive to those sizes: making one residue 7% smaller cut one cycle's a hundredfold, and giving fragments that differ only in H their own sizes, in place of one, moved some onsets by over 200 K, in several functionals alike. The model also assumes that H crowds only H, that bare metal atoms crowd only each other, that a co-reactant's own O, N, halogen, Si, B, Al or Zn species crowd only each other (but for O beside a halide or oxide precursor), and that all the rest crowd each other. In DFT's layers those groups do crowd each other. The assumption stands in for a real layer's defects and for reactions on top of it, so the groups' amounts can add up to more than a real face holds. One further run has a single group. Where a layer was calculated in two cells, and its lone fragment binds more strongly in the wider one than in the narrower, that gain is left out, as is any smaller repulsion."}, "checks_against_measurements": ["This model missed our pass mark against published processes (70% of each outcome right, and temperatures within 50 K, better than guessing their median and 75% in order). So did an earlier version, whose cases guided its changes. It ran at its own doses, on flat faces, and is fitted to no case, but wasn't built blind to any. Growth counted, self-limited or not, at any temperature that the paper tried, unless one foreign solid stayed favoured. The figures are rev-vdW-DF2's. Its new cases are too few for a pass. Of 6 processes that grew the metal, it grew it in 3, but all of those are just old cases with one more dose. In 6 that grew an oxide or a nitride, it grew no metal, but nothing else either. For 7 precursors, its temperatures of decomposition were a mean 219 K from the published ones (42% of the absolute temperature; +162 K with its sign), or 120 K (23%; +40 K) if their carbon can become graphite, against 85 K for guessing their median. Many of the published ones are only upper bounds, and one is disputed. On the old cases, which are no test of the changes, it grew the metal in 19 of the 24 that did (RPBE in 4, and rev-vdW-DF2 in 2 if every adsorbate crowds every other), and wrongly in 3 of the 11 that didn't. It was off by 78 K (16%; +58 K) in 18 lowest reported temperatures of growth, against 47 K for guessing, and by 267 K (50%; +255 K) in 8 of decomposition, or 126 K (24%; +37 K) with graphite, against 86 K. Temperatures outside 50 to 650 °C count as those ends, and without graphite 9 of the 15 precursors didn't decompose below 650 °C. Most of the processes that grew the metal burn the ligands of Ru, Rh or Ir, and none confirms the model's growth from a chloride, or of a silicide or an aluminide.", "Against the tabulated enthalpies of 26 whole reactions of 12 precursors (halides, carbonyls and RuO₄), for each molecule of precursor, the mean absolute error was 1.57 eV (47% of the mean size) in rev-vdW-DF2, 1.59 (47%) in r²SCAN+rVV10, 1.94 (57%) in optB88-vdW and 1.76 (52%) in RPBE. Every one was too far uphill in every method, so the methods' spread doesn't show this error. VASP repeated three of them in all but RPBE, and was a further 0.05 to 0.36 eV uphill (2% to 13% of the error). In rev-vdW-DF2, 93 differences between them of over 0.3 eV (5.1 on average) were 15% off, and 95% had the right sign. So rev-vdW-DF2 missed our pass mark (0.5 eV and 15%). For 3 that burn two precursors' ligands, the mean absolute error was 5.53 eV (8.9% of the mean size) in rev-vdW-DF2, 4.46 (7.1%) in r²SCAN+rVV10, 5.67 (9.1%) in optB88-vdW and 4.88 (7.8%) in RPBE. So rev-vdW-DF2 missed our pass mark (the same).", "Against 15 barriers of small molecules on Ru, Rh, Ir and NiAl, derived from measurements (three are those of functionals that match molecular beams, one of them RPBE), the mean absolute error was 0.41 eV (46% of the mean size) in rev-vdW-DF2, 0.50 (55%) in r²SCAN+rVV10, 0.35 (39%) in optB88-vdW and 0.16 (18%) in RPBE. On average rev-vdW-DF2 put the 7 from the gas 0.56 eV (77%) too low, the 5 splittings on the surface 0.29 eV (31%) too low and the 3 recombinations 0.28 eV (22%) too high. In rev-vdW-DF2, 29 differences between them of over 0.2 eV (0.87 on average) were 58% off, and 86% had the right sign. So rev-vdW-DF2 missed our pass mark (0.2 eV and 25%, with differences under 50% off and 85% right in sign). RPBE met it. Trends between faces are barely tested. No measured case had a halogen, a precursor or a large ligand, or was on Mo or a silicide.", "Against 9 binding energies of H, O and small molecules on Ru, Rh and Ir, derived from measurements, the mean absolute error was 0.33 eV (29% of the mean size) in rev-vdW-DF2, 0.49 (43%) in r²SCAN+rVV10, 0.33 (29%) in optB88-vdW and 0.29 (25%) in RPBE. In rev-vdW-DF2, all of them were too strong. RPBE's error is mostly that of NH₃ and two alkanes, which it binds too weakly or not at all. In rev-vdW-DF2, 7 differences between them of over 0.2 eV (0.61 on average) were 25% off, and 100% had the right sign. So rev-vdW-DF2 missed our pass mark (0.2 eV and 25%, with differences under 50% off and 85% right in sign). Trends between faces are barely tested. No measured case had a halogen, a precursor or a large ligand, or was on Mo or a compound."], "this_network": {"fragments": 70, "steps": {"with a saddle": 91, "with no saddle on their lowest proposed path": 2, "with an estimated top": 3, "dropped, since a fragment of theirs falls apart by itself": 6}, "layers": 14}, "how_steps_are_given": "Each functional's list is the reaction energy and the barrier (electronic, in eV), and log10 of the rate constant per second at 200, 300 and 400 °C. All are for the bare face, and count from reactants that lie apart, so crowding changes them. A rate is the constant times each reactant's coverage, and a landing's is for one site at its dose's pressure. The bonds and the prefactor are rev-vdW-DF2's, and the prefactor goes with the electronic barrier at 300 °C. The lists of fastest steps rank only scissions, chosen transfers and desorption, and not additions or most other reverse steps, which may be faster.", "cycle": {"simulation": "rev-vdW-DF2's at 400 °C", "outcome": "no growth of Rh, with solid Si favoured", "route": "A closed route for one unit of film, which doesn't run at any useful rate. It's pieced together from the commonest steps in any of that simulation's cycles, with a preference for taking up a co-reactant and for ordinary by-products.", "net": {"reaction": "Rh(hfac)(CO)2(g) + 1/2 Si2H6(g) → Rh(s) + SiH3OC(CF3)(CHC(CF3)(O))(g) + 2 CO(g)", "electronic energy, and free energy at 200, 300 and 400 °C with each gas at 1 bar, in eV": {"rev-vdW-DF2": [0.88, -0.28, -0.51, -0.73], "r²SCAN+rVV10": [0.97, -0.19, -0.42, -0.64], "optB88-vdW": [0.84, -0.32, -0.54, -0.77], "RPBE": [1.16, -0.01, -0.23, -0.45]}, "agreement": "The functionals agree on the sign at 300 °C, where they differ by up to 0.31 eV, or 73% of its mean size.", "by_other_methods": {"about": "Enthalpy at 298 K, partly from measurement. The gases and the solid's free atoms are in each method, in Gaussians, with rev-vdW-DF2's vibrations. The atoms condense by their elements' measured enthalpies of sublimation (CRC Handbook, 2000), and a compound forms from its elements in rev-vdW-DF2. It has no spin–orbit coupling, whose lowering of a heavy atom would put deposition further downhill. No rate or simulation uses it. Against the tabulated enthalpies of 12 reductions of gaseous halides and oxides by H₂, the mean absolute error was 0.46 eV (20% of the mean size) in ωB97M-V, 0.55 (23%) in ωB97M(2) and 0.35 (15%) in CCSD(T). So ωB97M-V missed our pass mark (0.5 eV and 15%). On the 26 reactions by which the slabs' methods were checked, the mean absolute error was 0.72 eV (21% of the mean size) in ωB97M-V, 0.85 (25%) in ωB97M(2) and 0.32 (9.4%) in CCSD(T). On the 3 that burn ligands, the mean absolute error was 1.68 eV (2.7% of the mean size) in ωB97M-V, 1.68 (2.7%) in ωB97M(2) and 0.32 (2.1%) in CCSD(T) (on the 1 that gave a value). No scored case had Rh or Ir.", "enthalpy_at_25_°C_eV": {"CCSD(T)": 0.03, "ωB97M-V": -0.39, "ωB97M(2)": 0.23}}}, "doses": [{"dose": "Rh(hfac)(CO)2", "sum": "Rh(hfac)(CO)2(g) + 1/4 Si* → Rh(s) + 1/4 SiH3OC(CF3)(CHC(CF3)(O))(g) + 3/4 CF3C(O)CC(CF3)O* + 2 CO(g)", "steps": [{"step": "Rh(hfac)(CO)2(g) → Rh(hfac)(CO)2*", "rev-vdW-DF2": [-3.38, 0.0, 3.6, 3.6, 3.5], "r²SCAN+rVV10": [-4.25, 0.0, 3.6, 3.6, 3.5], "optB88-vdW": [-3.41, 0.0, 3.6, 3.6, 3.5], "RPBE": [-0.41, 0.0, 1.5, 0.8, 0.3]}, {"step": "Rh(hfac)(CO)2* → Rh(hfac)(CO)* + CO*", "rev-vdW-DF2": [0.09, 0.4, 9.3, 10.0, 10.6], "r²SCAN+rVV10": [0.2, 0.44, 8.9, 9.7, 10.3], "optB88-vdW": [0.09, 0.38, 9.5, 10.2, 10.7], "RPBE": [-0.15, 0.27, 10.7, 11.2, 11.6], "bonds_at_the_saddle": "Rh–C 2.93 Å", "log10_prefactor": 13.5}, {"step": "Rh(hfac)(CO)* → Rh(hfac)* + CO*", "rev-vdW-DF2": [0.26, 0.46, 7.9, 8.7, 9.3], "r²SCAN+rVV10": [0.28, 0.48, 7.7, 8.6, 9.2], "optB88-vdW": [0.31, 0.51, 7.4, 8.3, 8.9], "RPBE": [0.29, 0.56, 6.8, 7.8, 8.5], "bonds_at_the_saddle": "Rh–O 2.78 Å", "log10_prefactor": 12.8}, {"step": "Rh(hfac)* → Rh* + hfac*", "rev-vdW-DF2": [0.09, 0.37, 8.2, 8.9, 9.4], "r²SCAN+rVV10": [0.03, 0.32, 8.7, 9.3, 9.7], "optB88-vdW": [0.15, 0.41, 7.7, 8.5, 9.0], "RPBE": [0.21, 0.54, 6.4, 7.4, 8.1], "bonds_at_the_saddle": "Rh–O 2.72 Å", "log10_prefactor": 12.1}, {"step": "hfac* → CF3C(O)CC(CF3)O* + H*", "times": "3/4", "rev-vdW-DF2": [0.19, 0.84, 6.0, 7.4, 8.3], "r²SCAN+rVV10": [0.27, 0.91, 5.3, 6.8, 7.8], "optB88-vdW": [0.23, 0.94, 5.0, 6.5, 7.6], "RPBE": [-0.14, 0.83, 6.2, 7.5, 8.4], "bonds_at_the_saddle": "C–H 1.66 Å", "log10_prefactor": 14.8}, {"step": "CO* → CO(g)", "times": "2", "rev-vdW-DF2": [2.1, 2.1, -5.7, -1.9, 0.7], "r²SCAN+rVV10": [2.3, 2.3, -7.8, -3.7, -0.8], "optB88-vdW": [2.0, 2.0, -4.6, -1.0, 1.5], "RPBE": [1.58, 1.58, -0.2, 2.7, 4.6], "log10_prefactor": 16.6}, {"step": "Si* + H* → SiH*", "times": "1/4", "rev-vdW-DF2": [0.16, 0.72, 5.4, 6.8, 7.8], "r²SCAN+rVV10": [0.17, 0.76, 5.1, 6.5, 7.5], "optB88-vdW": [0.1, 0.68, 5.9, 7.2, 8.1], "RPBE": [0.03, 0.65, 6.2, 7.5, 8.3], "bonds_at_the_saddle": "Si–H 1.55 Å", "log10_prefactor": 13.2}, {"step": "hfac* + SiH* → SiHOC(CF3)(CHC(CF3)(O))*", "times": "1/4", "rev-vdW-DF2": [-0.27, 0.35, 9.0, 9.6, 10.1], "r²SCAN+rVV10": [-0.23, 0.47, 7.6, 8.5, 9.1], "optB88-vdW": [-0.29, 0.33, 9.2, 9.8, 10.2], "RPBE": [-0.21, 0.38, 8.7, 9.4, 9.9], "bonds_at_the_saddle": "O–Si 2.35 Å", "log10_prefactor": 12.7}, {"step": "SiHOC(CF3)(CHC(CF3)(O))* → cyclo[C(CF3)CHC(CF3)OSiHO]*", "times": "1/4", "rev-vdW-DF2": [-0.4, 0.09, 11.5, 11.7, 11.8], "r²SCAN+rVV10": [-0.4, 0.12, 11.2, 11.4, 11.6], "optB88-vdW": [-0.47, 0.09, 11.5, 11.7, 11.8], "RPBE": [-0.48, 0.05, 12.0, 12.1, 12.1], "bonds_at_the_saddle": "O–Si 2.50 Å", "log10_prefactor": 12.5}, {"step": "cyclo[C(CF3)CHC(CF3)OSiHO]* + 2 H* → SiH3OC(CF3)(CHC(CF3)(O))(g)", "times": "1/4", "note": "No minimum was found for SiH3OC(CF3)(CHC(CF3)(O))*, whose pieces stand for it.", "rev-vdW-DF2": [4.78, 4.78, -30.8, -21.7, -15.4], "r²SCAN+rVV10": [5.69, 5.69, -40.5, -29.8, -22.3], "optB88-vdW": [4.65, 4.65, -29.4, -20.6, -14.5], "RPBE": [2.3, 2.3, -4.4, 0.1, 3.1], "log10_prefactor": 20.3}, {"step": "Rh* → Rh(s)", "reaction_energy_eV": {"rev-vdW-DF2": -1.55, "r²SCAN+rVV10": -1.62, "optB88-vdW": -1.47, "RPBE": -1.36}}]}, {"dose": "Si2H6", "sum": "3/4 CF3C(O)CC(CF3)O* + 1/2 Si2H6(g) → 3/4 SiH3OC(CF3)(CHC(CF3)(O))(g) + 1/4 Si*", "steps": [{"step": "Si2H6(g) → 2 SiH* + 4 H*", "times": "1/2", "note": "No minimum was found for Si2H6*, whose pieces stand for it.", "rev-vdW-DF2": [-5.88, 0.0, 5.0, 5.0, 4.9], "r²SCAN+rVV10": [-6.68, 0.0, 5.0, 5.0, 4.9], "optB88-vdW": [-5.43, 0.0, 5.0, 5.0, 4.9], "RPBE": [-4.41, 0.0, 5.0, 5.0, 4.9]}, {"step": "SiH* → Si* + H*", "times": "1/4", "rev-vdW-DF2": [-0.16, 0.56, 7.4, 8.4, 9.1], "r²SCAN+rVV10": [-0.17, 0.59, 7.1, 8.2, 8.9], "optB88-vdW": [-0.1, 0.58, 7.2, 8.2, 9.0], "RPBE": [-0.03, 0.62, 6.8, 7.9, 8.7], "bonds_at_the_saddle": "Si–H 1.55 Å", "log10_prefactor": 13.3}, {"step": "CF3C(O)CC(CF3)O* + H* → hfac*", "times": "3/4", "rev-vdW-DF2": [-0.19, 0.65, 6.2, 7.4, 8.3], "r²SCAN+rVV10": [-0.27, 0.64, 6.4, 7.5, 8.3], "optB88-vdW": [-0.23, 0.71, 5.6, 6.9, 7.8], "RPBE": [0.14, 0.97, 2.9, 4.7, 5.9], "bonds_at_the_saddle": "C–H 1.66 Å", "log10_prefactor": 13.2}, {"step": "hfac* + SiH* → SiHOC(CF3)(CHC(CF3)(O))*", "times": "3/4", "values": "as above"}, {"step": "SiHOC(CF3)(CHC(CF3)(O))* → cyclo[C(CF3)CHC(CF3)OSiHO]*", "times": "3/4", "values": "as above"}, {"step": "cyclo[C(CF3)CHC(CF3)OSiHO]* + 2 H* → SiH3OC(CF3)(CHC(CF3)(O))(g)", "times": "3/4", "values": "as above"}]}]}, "competing_reactions": {"fastest_steps_of_each_reactant_and_ligand": {"Rh(hfac)(CO)2*": [{"step": "Rh(hfac)(CO)2* → Rh(hfac)(CO)* + CO*", "values": "as above"}, {"step": "Rh(hfac)(CO)2* → Rh(CO)2* + hfac*", "rev-vdW-DF2": [0.13, 0.87, 3.9, 5.5, 6.6], "r²SCAN+rVV10": [0.09, 0.89, 3.7, 5.3, 6.4], "optB88-vdW": [0.23, 0.9, 3.6, 5.2, 6.4], "RPBE": [0.11, 0.88, 3.8, 5.4, 6.5], "bonds_at_the_saddle": "Rh–O 2.37 Å", "log10_prefactor": 13.1}, {"step": "Rh(hfac)(CO)2* → Rh(CF3C(O)CC(CF3)O)(CO)2* + H*", "rev-vdW-DF2": [0.29, 1.36, 0.4, 2.7, 4.3], "r²SCAN+rVV10": [0.29, 1.48, -0.8, 1.7, 3.5], "optB88-vdW": [0.41, 1.49, -0.9, 1.6, 3.4], "RPBE": [0.26, 1.28, 1.3, 3.4, 5.0], "bonds_at_the_saddle": "C–H 1.58 Å", "log10_prefactor": 14.7}, {"step": "Rh(hfac)(CO)2* → Rh(hfac)(CO)2(g)", "rev-vdW-DF2": [3.38, 3.38, -16.6, -10.3, -5.9], "r²SCAN+rVV10": [4.25, 4.25, -25.9, -17.9, -12.4], "optB88-vdW": [3.41, 3.41, -16.9, -10.5, -6.1], "RPBE": [0.41, 0.41, 13.0, 13.1, 13.1], "log10_prefactor": 19.5}], "CO*": [{"step": "CO* → CO(g)", "values": "as above"}, {"step": "CO* → C* + O*", "rev-vdW-DF2": [0.96, 2.8, -16.9, -11.8, -8.2], "r²SCAN+rVV10": [0.79, 2.83, -17.2, -12.1, -8.4], "optB88-vdW": [1.0, 2.84, -17.4, -12.2, -8.5], "RPBE": [1.24, 3.04, -19.5, -13.9, -10.0], "bonds_at_the_saddle": "C–O 1.86 Å", "log10_prefactor": 12.8}], "hfac*": [{"step": "hfac* → CHC(CF3)O* + CF3CO*", "rev-vdW-DF2": [-0.02, 0.72, 6.4, 7.7, 8.6], "r²SCAN+rVV10": [-0.02, 0.78, 5.7, 7.1, 8.1], "optB88-vdW": [0.06, 0.77, 5.8, 7.2, 8.2], "RPBE": [-0.26, 0.6, 7.7, 8.8, 9.5], "bonds_at_the_saddle": "C–C 1.93 Å", "log10_prefactor": 14.0}, {"step": "hfac* → CF3C(O)CC(CF3)O* + H*", "values": "as above"}]}, "the_precursor_alone": {"about": "One dose and purge of the precursor on the clean face at 400 °C, in rev-vdW-DF2's simulation.", "gases_given_off_less_taken_up_per_nm2": {"CO(g)": 10, "Rh(hfac)(CO)2(g)": -3.1, "CF3CHO(g)": 2.0, "HF(g)": 0.38, "H2(g)": 0.37}, "left_on_each_nm2": {"CF*": 5.8, "F*": 2.0, "CF3*": 1.5}, "one_of_its_routes": "Rh(hfac)(CO)2(g) → Rh(s) + CF3CHO(g) + 1/2 CF3* + 3 CO(g) + 3/2 CF*", "steps": [{"step": "Rh(hfac)(CO)2(g) → Rh(hfac)(CO)2*", "values": "as above"}, {"step": "Rh(hfac)(CO)2* → Rh(hfac)(CO)* + CO*", "values": "as above"}, {"step": "Rh(hfac)(CO)* → Rh(CO)* + hfac*", "rev-vdW-DF2": [0.21, 5.8, 7.0, 7.9], "r²SCAN+rVV10": [0.14, 0.6, 6.5, 7.6, 8.3], "optB88-vdW": [0.28, 0.72, 5.1, 6.4, 7.4], "RPBE": [0.25, 0.81, 4.2, 5.7, 6.7], "bonds_at_the_saddle": "Rh–O 2.77 Å", "log10_prefactor": 12.8}, {"step": "hfac* → CF3C(O)CC(CF3)O* + H*", "values": "as above"}, {"step": "CF3C(O)CC(CF3)O* → CC(CF3)O* + CF3CO*", "rev-vdW-DF2": [-0.26, 0.64, 6.4, 7.5, 8.3], "r²SCAN+rVV10": [-0.39, 0.61, 6.8, 7.8, 8.5], "optB88-vdW": [-0.15, 0.74, 5.4, 6.7, 7.6], "RPBE": [-0.13, 0.85, 4.2, 5.6, 6.7], "bonds_at_the_saddle": "C–C 1.95 Å", "log10_prefactor": 13.1}, {"step": "CC(CF3)O* → CF3CO* + C*", "rev-vdW-DF2": [-0.1, 0.69, 6.0, 7.2, 8.1], "r²SCAN+rVV10": [-0.23, 0.67, 6.2, 7.4, 8.2], "optB88-vdW": [-0.08, 0.71, 5.8, 7.0, 7.9], "RPBE": [0.02, 0.7, 5.9, 7.1, 8.0], "bonds_at_the_saddle": "C–C 2.03 Å", "log10_prefactor": 13.3}, {"step": "CF3CO* + H* → CF3CHO*", "rev-vdW-DF2": [0.45, 0.7, 4.9, 6.3, 7.2], "r²SCAN+rVV10": [0.49, 0.74, 4.5, 5.9, 6.9], "optB88-vdW": [0.36, 0.69, 5.0, 6.3, 7.3], "RPBE": [0.43, 0.67, 5.2, 6.5, 7.4], "bonds_at_the_saddle": "C–H 1.38 Å", "log10_prefactor": 12.4}, {"step": "CF3CHO* → CF3CHO(g)", "rev-vdW-DF2": [1.24, 1.24, 5.6, 7.7, 9.2], "r²SCAN+rVV10": [1.63, 1.63, 1.5, 4.4, 6.4], "optB88-vdW": [1.29, 1.29, 5.1, 7.4, 8.9], "RPBE": [0.15, 0.15, 13.0, 13.1, 13.1], "log10_prefactor": 18.7}, {"step": "CF3CO* → CF3* + CO*", "rev-vdW-DF2": [-0.88, 1.38, -0.8, 1.7, 3.5], "r²SCAN+rVV10": [-0.92, 1.41, -1.0, 1.5, 3.3], "optB88-vdW": [-0.89, 1.4, -0.9, 1.6, 3.4], "RPBE": [-0.99, 1.37, -0.7, 1.8, 3.6], "bonds_at_the_saddle": "C–C 2.02 Å", "log10_prefactor": 13.9}, {"step": "CF3* → CF2* + F*", "times": "1/2", "rev-vdW-DF2": [-0.09, 0.35, 9.2, 9.8, 10.3], "r²SCAN+rVV10": [-0.21, 0.34, 9.3, 9.9, 10.3], "optB88-vdW": [-0.09, 0.34, 9.3, 9.9, 10.4], "RPBE": [0.11, 0.45, 8.1, 8.9, 9.5], "bonds_at_the_saddle": "C–F 1.94 Å", "log10_prefactor": 12.9}, {"step": "Rh(CO)* → Rh* + CO*", "rev-vdW-DF2": [0.14, 0.35, 9.2, 9.9, 10.3], "r²SCAN+rVV10": [0.17, 0.31, 9.6, 10.2, 10.6], "optB88-vdW": [0.18, 0.34, 9.3, 9.9, 10.4], "RPBE": [0.25, 0.42, 8.5, 9.3, 9.8], "bonds_at_the_saddle": "Rh–C 2.54 Å", "log10_prefactor": 12.9}, {"step": "CF2* → CF* + F*", "times": "1/2", "rev-vdW-DF2": [-0.68, 0.38, 9.0, 9.7, 10.2], "r²SCAN+rVV10": [-0.83, 0.38, 9.0, 9.7, 10.2], "optB88-vdW": [-0.67, 0.36, 9.2, 9.8, 10.3], "RPBE": [-0.57, 0.43, 8.5, 9.2, 9.8], "bonds_at_the_saddle": "F–C 1.85 Å", "log10_prefactor": 13.0}, {"step": "CO* → CO(g)", "times": "3", "values": "as above"}, {"step": "C* + F* → CF*", "rev-vdW-DF2": [-0.44, 1.05, 1.6, 3.5, 4.9], "r²SCAN+rVV10": [-0.21, 1.28, -0.8, 1.5, 3.2], "optB88-vdW": [-0.41, 1.06, 1.5, 3.4, 4.8], "RPBE": [-0.61, 0.95, 2.6, 4.4, 5.6], "bonds_at_the_saddle": "C–F 1.92 Å", "log10_prefactor": 12.8}, {"step": "Rh* → Rh(s)", "values": "as above"}]}, "by_thermodynamics": {"about": "Each reactant's most favourable overall reaction by itself or with the film, whatever its rate, among the calculated solids and this network's gases, by rev-vdW-DF2's free energy at 300 °C.", "Rh(hfac)(CO)2": {"reaction": "Rh(hfac)(CO)2(g) → RhF3(s) + 4 C(s) + CHF3(g) + 2 CO2(g)", "electronic energy, and free energy at 200, 300 and 400 °C with each gas at 1 bar, in eV": {"rev-vdW-DF2": [-2.44, -3.49, -3.69, -3.89], "r²SCAN+rVV10": [-2.92, -3.97, -4.17, -4.37], "optB88-vdW": [-2.77, -3.82, -4.02, -4.22], "RPBE": [-1.55, -2.6, -2.8, -3.0]}, "agreement": "The functionals agree on the sign at 300 °C, where they differ by up to 1.37 eV, or 37% of its mean size."}, "Si2H6": {"reaction": "4 Rh(s) + Si2H6(g) → 2 Rh2Si(s) + 3 H2(g)", "electronic energy, and free energy at 200, 300 and 400 °C with each gas at 1 bar, in eV": {"rev-vdW-DF2": [-4.72, -5.75, -5.93, -6.13], "r²SCAN+rVV10": [-5.0, -6.02, -6.21, -6.4], "optB88-vdW": [-4.33, -5.35, -5.54, -5.74], "RPBE": [-4.35, -5.38, -5.56, -5.76]}, "agreement": "The functionals agree on the sign at 300 °C, where they differ by up to 0.67 eV, or 12% of its mean size."}}, "decomposition_in_the_gas": {"method": "Single points in Gaussian bases in our DFT code, on PBE0-D3(BJ) structures, for the single steps that a search with the learned potential OrbMol-v2 found likeliest. Saddles have transition-state theory's rates, and bonds that break without one a ceiling, from rejoining at every collision. The rates are for 10 Pa of the vapour in 100 Pa of N2, and are forward ones alone, so less is lost where the products rejoin. Surfaces, chains and routes of several steps aren't counted, and can be far faster. Against 5 measured rates of silanes' and aluminium alkyls' eliminations at high pressure, the rates were off by a mean factor of 18.1 in ωB97M-V, 19.8 in PBE0-D3(BJ) and 86.0 in r²SCAN-D4. As free-energy barriers, in ωB97M-V, 8 differences between them of over 0.2 eV (0.68 on average) were 29% off, and 100% had the right sign. So ωB97M-V missed our pass mark (tenfold, with differences under 50% off and 85% right in sign). No transition metal's rate was checked, nor the slowing at low pressure. These rates aren't in the simulation.", "Rh(hfac)(CO)2": {"fastest_at_400_°C": "Rh(hfac)(CO)2 → Rh(hfac)(CO) + CO", "log10 of a ceiling on the calculated channels' forward rate per second at 200, 300 and 400 °C": {"ωB97M-V": [-3.6, 0.2, 2.9], "PBE0-D3(BJ)": [-6.6, -2.2, 0.8], "r²SCAN-D4": [-8.3, -3.6, -0.4], "ωB97M(2)": [-6.4, -2.1, 1.0], "CCSD(T)": [-5.9, -1.6, 1.3]}}, "Si2H6": {"fastest_at_400_°C": "Si2H6 → SiH4 + SiH2", "doubts": ["Some of these results are doubtful; see the notes after them."], "log10 of the calculated channels' forward rate per second at 200, 300 and 400 °C": {"ωB97M-V": [-7.6, -3.8, -1.2], "PBE0-D3(BJ)": [-9.8, -5.4, -2.5], "r²SCAN-D4": [-9.9, -5.5, -2.6], "ωB97M(2)": [-8.0, -4.1, -1.5], "CCSD(T)": [-8.0, -4.1, -1.5]}, "notes_on_the_results": {"doubts": ["This molecule is one of the check's. At 327 °C and high pressure, ωB97M-V's rate for single molecules is 25 times too fast."]}}}}, "simulated_growth": {"about": "Simulated every 25 °C. Growth is the metal's atoms a nm² in the last cycle, and counts from 0.15. It's unlimited, as in chemical vapour deposition, if it's over 30 or if a dose of the precursor by itself still deposits over a quarter as much after 200 to 1,900 s of it, on the shared steps, which lack any traps or routes that this cycle's add. That deposit may then still be changing, by tenfold or more. What one reactant deposits otherwise is named at about that share, and etching is a net loss of the metal. Such rates assume an endless supply of gas. Self-limited growth needn't be saturated, since the cycle may clear the residues that stop a reactant by itself. A window is where growth is self-limited, the metal's share of the deposit is within 9 at.% of the film's, the precursor doesn't go on depositing with its residues, and no foreign solid is named. One is named only if it's favoured at the end of every dose (in unlimited growth, of the precursor's), among the elements and the incomplete set of compounds, nearly all binary, that were calculated. The face also has to hold over one atom a nm² of each of its foreign elements, even if only in whole ligands, so a solid may be favoured within a window too. Of several, the one that gains most for each of its atoms is named, though another may be more stable. All four functionals put every checked deposition from a halide, a carbonyl or RuO4 too far uphill, by about half of its enthalpy's mean size, so a lack of growth, or etching, may be false even where they agree.", "doubt": "The precursor's carbon has no sink in the model's main runs, so any that stays shuts the face, and limits the growth by assumption. A lack of deposition by the precursor alone, or a window's upper end, is therefore no sign that it's stable. In the other limit, if its carbon can also become graphite with no barrier, which may be too easy, the precursor alone still stops up to 650 °C in rev-vdW-DF2. Other residues, or fragments that don't reach bare C, can still shut the face, so that is no sign of stability either.", "rev-vdW-DF2": {"outcomes": {"50 to 150 °C": "no growth of Rh, with solid Rh3Si4 favoured", "175 to 650 °C": "no growth of Rh, with solid Si favoured"}, "°C": [100, 150, 200, 250, 300, 350, 400], "Rh in a cycle": [0, 0, 0, 0, 0, 0, 0], "Rh from the precursor alone, with no sink for its carbon": [0, 0, 0, 0, 0, 0, 0], "Rh from the precursor alone, if its residues can form solids, and its carbon graphite, with no barrier": [0, 0, 0, 0, 0, 0, 0], "C left in broken ligands by its first dose": [6.3, 7.3, 10, 12, 7.9, 7.4, 7.3], "at_400_°C_where_the_cycles_give_no_growth": {"left_on_each_nm2": {"Si*": 16, "CF*": 9.2, "F*": 0.62, "CF3*": 0.28}, "most_limiting_step": "None was found within a few cycles, but making Si2H6(g) → 2 SiH* + 4 H* ten times faster both ways helps later. Over the last 20 of 200 more cycles the mean growth is 1.5e-07 with that haste, and 7.3e-08 without. No other step was followed so long."}}, "r²SCAN+rVV10": {"outcomes": {"50 to 650 °C": "no growth of Rh, with solid Si favoured"}, "°C": [100, 150, 200, 250, 300, 350, 400], "Rh in a cycle": [0, 0.0082, 0, 0, 0, 0, 0], "Rh from the precursor alone, with no sink for its carbon": [0.015, 0.0063, 0, 0, 0, 0, 0], "Rh from the precursor alone, if its residues can form solids, and its carbon graphite, with no barrier": [0.026, 0.0074, 0, 0, 0, 0, 0], "C left in broken ligands by its first dose": [6.9, 7.1, 8.1, 12, 12, 7.8, 7.6], "at_400_°C_where_the_cycles_give_no_growth": {"left_on_each_nm2": {"Si*": 16, "CF*": 9.6, "F*": 0.65, "CF3*": 0.072}, "most_limiting_step": "The face is still slowly filling with C, of which the doses remove less than they bring."}}, "optB88-vdW": {"outcomes": {"50 to 650 °C": "no growth of Rh, with solid Si favoured"}, "°C": [100, 150, 200, 250, 300, 350, 400], "Rh in a cycle": [0.0062, 0, 0, 0, 0, 0, 0], "Rh from the precursor alone, with no sink for its carbon": [0, 0, 0, 0, 0, 0, 0], "Rh from the precursor alone, if its residues can form solids, and its carbon graphite, with no barrier": [0.0059, 0, 0, 0, 0, 0, 0], "C left in broken ligands by its first dose": [6.5, 8.0, 11, 11, 7.4, 7.2, 7.1], "at_400_°C_where_the_cycles_give_no_growth": {"left_on_each_nm2": {"Si*": 16, "CF*": 9.0, "F*": 0.65, "CF3*": 0.39}, "most_limiting_step": "The face is still slowly filling with C, of which the doses remove less than they bring."}}, "RPBE": {"outcomes": {"50 to 650 °C": "no growth of Rh, with solid RhSi favoured"}, "°C": [100, 150, 200, 250, 300, 350, 400], "Rh in a cycle": [0, 0, 0, 0, 0, 0, 0], "Rh from the precursor alone, with no sink for its carbon": [0, 0, 0, 0, 0, 0, 0], "Rh from the precursor alone, if its residues can form solids, and its carbon graphite, with no barrier": [0, 0, 0, 0, 0, 0, 0], "C left in broken ligands by its first dose": [0.51, 0.56, 0.65, 1.6, 1.7, 1.5, 1.4], "at_400_°C_where_the_cycles_give_no_growth": {"left_on_each_nm2": {"Si*": 16, "CF*": 4.7, "F*": 1.9}, "most_limiting_step": "The face is still slowly filling with C and F, of which the doses remove less than they bring."}}, "rev-vdW-DF2, if every adsorbate crowds every other": {"50 to 200 °C": "no growth of Rh, with solid C favoured", "225 to 250 °C": "no growth of Rh, with solid RhSi favoured", "275 to 575 °C": "no growth of Rh, with solid C favoured", "600 to 650 °C": "no growth of Rh, with solid RhSi favoured"}}, "one_simulated_cycle": {"about": "Cycle 100 of rev-vdW-DF2's simulation at 400 °C, on each nm². Only the largest amounts are given.", "doses": [{"dose": "Rh(hfac)(CO)2", "gases_given_off_less_taken_up": {}, "left_after_its_purge": {"Si*": 16, "CF*": 9.2, "F*": 0.62, "CF3*": 0.28}}, {"dose": "Si2H6", "gases_given_off_less_taken_up": {}, "left_after_its_purge": {"Si*": 16, "CF*": 9.2, "F*": 0.62, "CF3*": 0.28}}]}, "simulated_window_up_to_400_°C": {"rev-vdW-DF2": "none", "r²SCAN+rVV10": "none", "optB88-vdW": "none", "RPBE": "none", "agreement": "No functional has one.", "rev-vdW-DF2, if every adsorbate crowds every other": "none"}}